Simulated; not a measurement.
{"formula": "Rb2BaNpS4", "space_group": "P2/m", "property": "Mössbauer parameters", "of": {"nucleus": "237Np"}, "method": {"name": "r²SCAN+rVV10", "program": "dft", "known_error": "In our tests its isomer shifts missed 6 measured ones by 6 mm/s on average, of a range of 92."}, "notes": ["The parameters are for atoms at rest. They are calculated with harder PAW data than usual. Velocities are for the γ ray of 59.54 keV. The coupling is eQVzz, for the ground level's tabulated quadrupole moment Q of +3886 mb (Stone, IAEA, INDC(NDS)-0833, 2021).", "The isomer shift is against NpAl₂, from the density at the nucleus by a straight line that is fitted to the measured shifts of 6 sites. So few sites, of which only one is in a metal, make the known error itself unsure. The one of Np(VI) was missed by 16 mm/s when it was left out of the fit. We haven't compared this nucleus's calculated couplings with measured ones.", "Spin–orbit coupling is left out, which can move the gradients at and beside Np. In our tests it moved some heavy elements' by next to nothing, and Bi's in Bi₂Se₃ by over half.", "The gradients are those of the magnetic state, whose order, uneven filling of the orbitals or slight distortion can give a site a gradient or an asymmetry that the structure's symmetry forbids.", "The remaining notes are on the crystal's structure and ground state.", "A partly filled 5f shell has several states in r²SCAN, and a calculation can end in one that is up to 0.1 eV per atom above the lowest, with another gap and another ranking of the magnetic orders.", "The ground state's moments on neptunium are the spins alone, without the orbital moments that spin–orbit coupling brings. The real moments on neptunium, and their order, may be quite different, or they may vanish.", "r²SCAN puts the filled 5f levels of neptunium too high and the empty ones too low, so the real gap may be much wider than r²SCAN's.", "r²SCAN+rVV10 can choose the wrong magnetic order, or give one to a crystal that really has none."], "caution": "The crystal's structure or ground state is in some doubt; see the notes after the results.", "values": {"sites": {"Np": {"isomer_shift_mm_per_s": -1, "quadrupole_coupling_mm_per_s": null}}}, "structure": {"cell": {"a": 7.663, "b": 4.262, "c": 7.925, "beta": 107.99}, "sites": [["Rb", "1a", 0, 0, 0], ["Rb", "1e", 0.5, 0.5, 0], ["Ba", "1f", 0, 0.5, 0.5], ["Np", "1g", 0.5, 0, 0.5], ["S", "2m", 0.2771, 0, 0.7009], ["S", "2n", 0.2954, 0.5, 0.3055]], "relaxed_in": "r²SCAN+rVV10", "starting_structure": "a calculated one from the Alexandria database"}, "ground_state": {"method": "r²SCAN+rVV10", "program": "dft", "energy_above_hull_meV_per_atom": 37, "magnetic_order": "ferromagnetic", "kind_of_order_is_decided_in_this_method": false}, "notes_on_the_results": {"notes": ["At Np the calculation gives a quadrupole coupling eQVzz of −38.49 mm/s, from Vzz = −19.7 at 17° to its shortest bond (to S) and η = 0.74, with Vzz in 10²¹ V/m².", "No quadrupole coupling is given as a value, since the f shell may be partly filled, and this calculation can't be relied on for which of its orbitals are filled.", "No hyperfine field is given, since at Np it usually comes mostly from the 5f electrons' orbital moment, which needs spin–orbit coupling.", "The remaining notes are on the crystal's structure and ground state.", "The magnetic order is undecided, since the lowest states are too close to rank with confidence."]}, "run_times": {"this_property": ["r²SCAN+rVV10 single point with electric field gradients (8 atoms, 160 k-points, spin-polarised, 800 eV cutoff): 2.1 min on 16 vCPUs (Intel Xeon)."]}}